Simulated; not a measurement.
{"formula": "Ca2Cu3Si", "space_group": "P6_3/mmc", "property": "Bader charges", "method": {"name": "r²SCAN, with Bader's analysis of the density", "program": "our DFT code", "known_error": "In our tests on over 100 crystals, our DFT code's and VASP's mean charges of an element differed by 0.01 e in the median, and by about 0.3 e at most, in perchlorates, where our DFT code's match a calculation with all the electrons."}, "notes": ["A Bader charge is not an oxidation state: in a salt it's usually smaller, and in an alloy it also counts how the atoms share the space.", "Our own script averages the atoms' charges, and gives any maximum of the density on a bond between two like atoms of a non-metal or metalloid to those atoms.", "Electrons between the atoms, as in an electride, count as an atom's unless the density has a maximum there."], "structure": {"cell": {"a": 5.329, "c": 8.29}, "sites": [["Ca", "4f", "1/3", "2/3", 0.0546], ["Cu", "6h", 0.8379, 0.6758, 0.25], ["Si", "2a", 0, 0, 0]], "relaxed_in": "r²SCAN", "starting_structure": "a calculated one from the Alexandria database"}, "values": {"mean_charges_e": {"Ca": 1.29, "Cu": -0.57, "Si": -0.88}, "mean_basin_volumes_Å3": {"Ca": 13.3, "Cu": 18.0, "Si": 21.5}}, "ground_state": {"method": "r²SCAN", "program": "our DFT code", "energy_above_hull_meV_per_atom": 41, "magnetic_order": "none"}, "run_times": {"this_property": ["Our DFT code, r²SCAN single point with Bader charges (12 atoms, 600 k-points): 39 s on 4 vCPUs (Intel Xeon)."]}}